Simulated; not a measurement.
{"formula": "LiAgNpCl6", "space_group": "P-31c", "property": "Mössbauer parameters", "of": {"nucleus": "237Np"}, "method": {"name": "r²SCAN", "program": "dft", "known_error": "In our tests its isomer shifts missed 6 measured ones by 6 mm/s on average, of a range of 92."}, "notes": ["The parameters are for atoms at rest. They are calculated with harder PAW data than usual. Velocities are for the γ ray of 59.54 keV. They are calculated without the U, on the structure and in the magnetic order that r²SCAN+U gave. The coupling is eQVzz, for the ground level's tabulated quadrupole moment Q of +3886 mb (Stone, IAEA, INDC(NDS)-0833, 2021).", "The isomer shift is against NpAl₂, from the density at the nucleus by a straight line that is fitted to the measured shifts of 6 sites. So few sites, of which only one is in a metal, make the known error itself unsure. The one of Np(VI) was missed by 16 mm/s when it was left out of the fit. We haven't compared this nucleus's calculated couplings with measured ones.", "Spin–orbit coupling is left out, which can move the gradients at and beside Np. In our tests it moved some heavy elements' by next to nothing, and Bi's in Bi₂Se₃ by over half.", "The gradients are those of the magnetic state, whose order, uneven filling of the orbitals or slight distortion can give a site a gradient or an asymmetry that the structure's symmetry forbids.", "The remaining notes are on the crystal's structure and ground state.", "The ground state's moments on neptunium are the spins alone, without the orbital moments that spin–orbit coupling brings. The real moments on neptunium, and their order, may be quite different, or they may vanish.", "With spin–orbit coupling a gap in r²SCAN+U is usually too narrow, so it needn't be nearer the real one than the gap without.", "r²SCAN+U can choose the wrong magnetic order, or give one to a crystal that really has none."], "caution": "The crystal's structure or ground state is in some doubt; see the notes after the results.", "structure": {"cell": {"a": 6.576, "c": 12.093}, "sites": [["Li", "2c", "1/3", "2/3", 0.25], ["Ag", "2b", 0, 0, 0], ["Np", "2d", "2/3", "1/3", 0.25], ["Cl", "12i", 0.0044, 0.3489, 0.1287]], "relaxed_in": "r²SCAN+U (U = 1 eV on Np)", "starting_structure": "a calculated one from the Alexandria database"}, "values": {"sites": {"Np": {"isomer_shift_mm_per_s": -4, "quadrupole_coupling_mm_per_s": null}}}, "ground_state": {"method": "r²SCAN+U", "program": "dft", "energy_above_hull_meV_per_atom": 0, "magnetic_order": "ferromagnetic", "kind_of_order_is_decided_in_this_method": false}, "notes_on_the_results": {"notes": ["At Np the calculation gives a quadrupole coupling eQVzz of +10.53 mm/s, from Vzz = +5.38 along c and η = 0, with Vzz in 10²¹ V/m².", "No quadrupole coupling is given as a value, since the f shell may be partly filled, and this calculation can't be relied on for which of its orbitals are filled.", "No hyperfine field is given, since at Np it usually comes mostly from the 5f electrons' orbital moment, which needs spin–orbit coupling.", "The remaining notes are on the crystal's structure and ground state.", "The magnetic order is undecided, since the lowest states are too close to rank with confidence.", "The electrons with a U may settle in several states, and this is the lowest that a search found in this cell."]}, "run_times": {"this_property": ["r²SCAN single point (18 atoms, 32 k-points, spin-polarised): 54 s on 4 vCPUs (Intel Xeon).", "r²SCAN single point (18 atoms, 108 k-points, spin-polarised): 49 s on 16 vCPUs (Intel Xeon).", "r²SCAN single point with electric field gradients (18 atoms, 108 k-points, spin-polarised, 800 eV cutoff): 39 s on 16 vCPUs (AMD EPYC).", "Together these used 27 vCPU-minutes."]}}